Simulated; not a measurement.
{"material": "amorphous Hf₀.₇Ga₀.₃O₁.₃₅N₀.₃₄ on 4H-SiC", "family": "amorphous insulators on GaN and silicon carbide", "design": {"channel": "4H-SiC", "host": "Hf", "guest": "Ga", "share": 0.3, "nitrogen": 0.2}, "what": "one periodic stack of amorphous Hf₀.₇Ga₀.₃O₁.₃₅N₀.₃₄ and 4H-SiC(0001), with two interfaces", "formula": "Ga11Hf26C120H24N15O58Si120", "method": "Quenched from the melt with the learned potential PET-MAD, and partly relaxed in r²SCAN with the channel's inner planes held. The barriers use this stack's line-up, HSE06 edges for the channel, and dielectric-dependent PBE0 edges for the vibrating glass. The channel is two mirrored halves, whose backs are capped with hydrogen and face each other across a gap.", "check_against_measurements": {"summary": "Barriers for holes were compared with 18 photoemission values from three groups, mostly of simple oxides on GaN. A change of insulator within one group's values was 0.63 eV off, against 1.03 eV for predicting no change, but among the metal oxides alone it was hardly better than predicting no change. Barriers for electrons failed the same check (1.6 eV off, no better than no change), and oxynitrides, the interface's own dipole and the other properties are unchecked.", "properties": {"barrier for holes": {"bar": "missed, with an error in a change of 0.63 eV, where 0.5 was allowed and predicting no change gives 1.03", "least_change_taken_as_resolved": "0.65 eV"}}, "failed": {"barrier for electrons": "an error in a change of 1.63 eV, against a bar of 0.50 and 1.60 for predicting no change"}}, "known_limit": "Against 12 measured cases on GaN and SiC, ten of this method's conduction edges were within about 0.8 eV, as often high as low. MgO's was about 3 eV too low, and that of an oxide of Al and Ti 1.5 eV too high. So a change in the barrier for electrons between insulators was no better than predicting none.", "caveats": ["By our own rule, a cell is partly crystallised if its cations' strongest Bragg peak is over half a perfect crystal's. Glassy ones have 0.15 to 0.4 of it, and some lie between.", "The hybrid's gaps of these glasses can miss those of real films by about 2 eV either way. Silica's is 9.9 eV against a measured 8.9 (Afanas'ev and Stesmans, 2000), and MgO's barriers on GaN are 2.3 eV for holes and 0.1 for electrons, against a measured 1.2 and 2.8 (Supardan and colleagues, 2019)."], "against_photoemission": "This very pair wasn't compared. In the check's HfO₂ on 4H-SiC, the insulator's conduction edge over the channel's valence edge is 0.23 eV above one group's measured value, and the barrier for holes is 0.57 eV above one group's measured value. Nitrogen moves the valence edge, and this design may miss by another amount.", "quench_ps": 14.1, "partly_crystallised": false, "strongest_bragg_peak_of_the_cations": 0.322, "barriers_ev": {"electrons": 0.421, "holes": 1.036}, "r2scan_gap_at_one_k_point_ev": 2.206, "largest_force_left_ev_angstrom": 0.18, "structure_from_learned_potential": {"lattice_angstrom": [[9.228, 5.328, 0.0], [-9.228, 5.328, 0.0], [0.0, 0.0, 43.413]], "sites_fractional": [["Si", 0.9963, 0.4964, 0.6307], ["Si", 0.165, 0.8326, 0.631], ["Si", 0.997, 0.9994, 0.6313], ["Si", 0.1659, 0.3344, 0.632], ["Si", 0.331, 0.6667, 0.6313], ["Si", 0.3305, 0.1674, 0.6327], ["Si", 0.4996, 0.5004, 0.6337], ["Si", 0.6648, 0.832, 0.6312], ["Si", 0.4998, 0.0015, 0.6323], ["Si", 0.6622, 0.3304, 0.6324], ["Si", 0.8308, 0.6666, 0.6321], ["Si", 0.8326, 0.1659, 0.6321], ["C", 0.1646, 0.6658, 0.6168], ["C", 0.332, 0.001, 0.6176], ["C", 0.1651, 0.1673, 0.6173], ["C", 0.3331, 0.5005, 0.6179], ["C", 0.4981, 0.8336, 0.6175], ["C", 0.4975, 0.3334, 0.6179], ["C", 0.6643, 0.6654, 0.6171], ["C", 0.831, 0.9986, 0.617], ["C", 0.6658, 0.1668, 0.6172], ["C", 0.8295, 0.4983, 0.6178], ["C", 0.9986, 0.8327, 0.6174], ["C", 0.9996, 0.3318, 0.617], ["Si", 0.1665, 0.6667, 0.5732], ["Si", 0.3333, 0.0005, 0.5737], ["Si", 0.1666, 0.167, 0.5736], ["Si", 0.3335, 0.5, 0.5738], ["Si", 0.4997, 0.8335, 0.5736], ["Si", 0.4995, 0.3334, 0.5739], ["Si", 0.6659, 0.666, 0.5736], ["Si", 0.8328, 0.9997, 0.5734], ["Si", 0.6664, 0.1668, 0.5736], ["Si", 0.8321, 0.4994, 0.5737], ["Si", 0.9996, 0.8332, 0.5735], ["Si", 0.0, 0.3328, 0.5734], ["C", 0.1667, 0.5, 0.5589], ["C", 0.3333, 0.8333, 0.5589], ["C", 0.1667, 1.0, 0.5589], ["C", 0.3333, 0.3333, 0.5589], ["C", 0.5, 0.6667, 0.5589], ["C", 0.5, 0.1667, 0.5589], ["C", 0.6667, 0.5, 0.5589], ["C", 0.8333, 0.8333, 0.5589], ["C", 0.6667, 1.0, 0.5589], ["C", 0.8333, 0.3333, 0.5589], ["C", 0.0, 0.6667, 0.5589], ["C", 0.0, 0.1667, 0.5589], ["Si", 0.1667, 0.5, 0.5152], ["Si", 0.3333, 0.8333, 0.5152], ["Si", 0.1667, 1.0, 0.5152], ["Si", 0.3333, 0.3333, 0.5152], ["Si", 0.5, 0.6667, 0.5152], ["Si", 0.5, 0.1667, 0.5152], ["Si", 0.6667, 0.5, 0.5152], ["Si", 0.8333, 0.8333, 0.5152], ["Si", 0.6667, 1.0, 0.5152], ["Si", 0.8333, 0.3333, 0.5152], ["Si", 0.0, 0.6667, 0.5152], ["Si", 0.0, 0.1667, 0.5152], ["C", 0.1667, 0.6667, 0.5007], ["C", 0.3333, 0.0, 0.5007], ["C", 0.1667, 0.1667, 0.5007], ["C", 0.3333, 0.5, 0.5007], ["C", 0.5, 0.8333, 0.5007], ["C", 0.5, 0.3333, 0.5007], ["C", 0.6667, 0.6667, 0.5007], ["C", 0.8333, 0.0, 0.5007], ["C", 0.6667, 0.1667, 0.5007], ["C", 0.8333, 0.5, 0.5007], ["C", 0.0, 0.8333, 0.5007], ["C", 0.0, 0.3333, 0.5007], ["Si", 0.1667, 0.6667, 0.4572], ["Si", 0.3333, 0.0, 0.4572], ["Si", 0.1667, 0.1667, 0.4572], ["Si", 0.3333, 0.5, 0.4572], ["Si", 0.5, 0.8333, 0.4572], ["Si", 0.5, 0.3333, 0.4572], ["Si", 0.6667, 0.6667, 0.4572], ["Si", 0.8333, 0.0, 0.4572], ["Si", 0.6667, 0.1667, 0.4572], ["Si", 0.8333, 0.5, 0.4572], ["Si", 0.0, 0.8333, 0.4572], ["Si", 0.0, 0.3333, 0.4572], ["C", 1.0, 0.5, 0.4429], ["C", 0.1667, 0.8333, 0.4429], ["C", 0.0, 0.0, 0.4429], ["C", 0.1667, 0.3333, 0.4429], ["C", 0.3333, 0.6667, 0.4429], ["C", 0.3333, 0.1667, 0.4429], ["C", 0.5, 0.5, 0.4429], ["C", 0.6667, 0.8333, 0.4429], ["C", 0.5, 1.0, 0.4429], ["C", 0.6667, 0.3333, 0.4429], ["C", 0.8333, 0.6667, 0.4429], ["C", 0.8333, 0.1667, 0.4429], ["Si", 1.0, 0.5, 0.3993], ["Si", 0.1667, 0.8333, 0.3993], ["Si", 0.0, 0.0, 0.3993], ["Si", 0.1667, 0.3333, 0.3993], ["Si", 0.3333, 0.6667, 0.3993], ["Si", 0.3333, 0.1667, 0.3993], ["Si", 0.5, 0.5, 0.3993], ["Si", 0.6667, 0.8333, 0.3993], ["Si", 0.5, 1.0, 0.3993], ["Si", 0.6667, 0.3333, 0.3993], ["Si", 0.8333, 0.6667, 0.3993], ["Si", 0.8333, 0.1667, 0.3993], ["C", 0.1667, 0.6667, 0.3847], ["C", 0.3333, 0.0, 0.3847], ["C", 0.1667, 0.1667, 0.3847], ["C", 0.3333, 0.5, 0.3847], ["C", 0.5, 0.8333, 0.3847], ["C", 0.5, 0.3333, 0.3847], ["C", 0.6667, 0.6667, 0.3847], ["C", 0.8333, 0.0, 0.3847], ["C", 0.6667, 0.1667, 0.3847], ["C", 0.8333, 0.5, 0.3847], ["C", 0.0, 0.8333, 0.3847], ["C", 0.0, 0.3333, 0.3847], ["H", 0.1667, 0.6667, 0.3601], ["H", 0.3333, 0.0, 0.3601], ["H", 0.1667, 0.1667, 0.3601], ["H", 0.3333, 0.5, 0.3601], ["H", 0.5, 0.8333, 0.3601], ["H", 0.5, 0.3333, 0.3601], ["H", 0.6667, 0.6667, 0.3601], ["H", 0.8333, 0.0, 0.3601], ["H", 0.6667, 0.1667, 0.3601], ["H", 0.8333, 0.5, 0.3601], ["H", 0.0, 0.8333, 0.3601], ["H", 0.0, 0.3333, 0.3601], ["Si", 0.9993, 0.5026, 0.9999], ["Si", 0.1694, 0.8354, 0.0001], ["Si", 0.0002, 0.0046, 1.0], ["Si", 0.1719, 0.3411, 0.9966], ["Si", 0.3342, 0.6676, 0.0025], ["Si", 0.3337, 0.173, 0.9989], ["Si", 0.5046, 0.5055, 0.0032], ["Si", 0.6684, 0.8335, 0.0018], ["Si", 0.5009, 0.9991, 0.0028], ["Si", 0.6677, 0.3324, 0.9989], ["Si", 0.8373, 0.6704, 0.0008], ["Si", 0.8317, 0.1652, 0.0003], ["C", 0.1657, 0.6678, 0.015], ["C", 0.3335, 0.0039, 0.0142], ["C", 0.1675, 0.1723, 0.013], ["C", 0.3341, 0.5008, 0.0151], ["C", 0.5019, 0.8334, 0.0158], ["C", 0.5019, 0.3348, 0.0143], ["C", 0.6722, 0.6702, 0.0158], ["C", 0.834, 0.0008, 0.0153], ["C", 0.6673, 0.1675, 0.0152], ["C", 0.8331, 0.5009, 0.0138], ["C", 0.0034, 0.8376, 0.0139], ["C", 0.0021, 0.3357, 0.0125], ["Si", 0.166, 0.6667, 0.0583], ["Si", 0.3329, 0.0011, 0.058], ["Si", 0.167, 0.1683, 0.0573], ["Si", 0.3324, 0.4991, 0.0583], ["Si", 0.5006, 0.8334, 0.0589], ["Si", 0.5002, 0.3328, 0.0579], ["Si", 0.668, 0.6674, 0.0589], ["Si", 0.8336, 0.0003, 0.0584], ["Si", 0.667, 0.1672, 0.0583], ["Si", 0.833, 0.4997, 0.0578], ["Si", 0.0008, 0.8343, 0.0579], ["Si", 0.001, 0.3338, 0.0572], ["C", 0.1667, 0.5, 0.0724], ["C", 0.3333, 0.8333, 0.0724], ["C", 0.1667, 1.0, 0.0724], ["C", 0.3333, 0.3333, 0.0724], ["C", 0.5, 0.6667, 0.0724], ["C", 0.5, 0.1667, 0.0724], ["C", 0.6667, 0.5, 0.0724], ["C", 0.8333, 0.8333, 0.0724], ["C", 0.6667, 1.0, 0.0724], ["C", 0.8333, 0.3333, 0.0724], ["C", 0.0, 0.6667, 0.0724], ["C", 0.0, 0.1667, 0.0724], ["Si", 0.1667, 0.5, 0.116], ["Si", 0.3333, 0.8333, 0.116], ["Si", 0.1667, 1.0, 0.116], ["Si", 0.3333, 0.3333, 0.116], ["Si", 0.5, 0.6667, 0.116], ["Si", 0.5, 0.1667, 0.116], ["Si", 0.6667, 0.5, 0.116], ["Si", 0.8333, 0.8333, 0.116], ["Si", 0.6667, 1.0, 0.116], ["Si", 0.8333, 0.3333, 0.116], ["Si", 0.0, 0.6667, 0.116], ["Si", 0.0, 0.1667, 0.116], ["C", 0.1667, 0.6667, 0.1305], ["C", 0.3333, 0.0, 0.1305], ["C", 0.1667, 0.1667, 0.1305], ["C", 0.3333, 0.5, 0.1305], ["C", 0.5, 0.8333, 0.1305], ["C", 0.5, 0.3333, 0.1305], ["C", 0.6667, 0.6667, 0.1305], ["C", 0.8333, 0.0, 0.1305], ["C", 0.6667, 0.1667, 0.1305], ["C", 0.8333, 0.5, 0.1305], ["C", 0.0, 0.8333, 0.1305], ["C", 0.0, 0.3333, 0.1305], ["Si", 0.1667, 0.6667, 0.174], ["Si", 0.3333, 0.0, 0.174], ["Si", 0.1667, 0.1667, 0.174], ["Si", 0.3333, 0.5, 0.174], ["Si", 0.5, 0.8333, 0.174], ["Si", 0.5, 0.3333, 0.174], ["Si", 0.6667, 0.6667, 0.174], ["Si", 0.8333, 0.0, 0.174], ["Si", 0.6667, 0.1667, 0.174], ["Si", 0.8333, 0.5, 0.174], ["Si", 0.0, 0.8333, 0.174], ["Si", 0.0, 0.3333, 0.174], ["C", 1.0, 0.5, 0.1884], ["C", 0.1667, 0.8333, 0.1884], ["C", 0.0, 0.0, 0.1884], ["C", 0.1667, 0.3333, 0.1884], ["C", 0.3333, 0.6667, 0.1884], ["C", 0.3333, 0.1667, 0.1884], ["C", 0.5, 0.5, 0.1884], ["C", 0.6667, 0.8333, 0.1884], ["C", 0.5, 1.0, 0.1884], ["C", 0.6667, 0.3333, 0.1884], ["C", 0.8333, 0.6667, 0.1884], ["C", 0.8333, 0.1667, 0.1884], ["Si", 1.0, 0.5, 0.232], ["Si", 0.1667, 0.8333, 0.232], ["Si", 0.0, 0.0, 0.232], ["Si", 0.1667, 0.3333, 0.232], ["Si", 0.3333, 0.6667, 0.232], ["Si", 0.3333, 0.1667, 0.232], ["Si", 0.5, 0.5, 0.232], ["Si", 0.6667, 0.8333, 0.232], ["Si", 0.5, 1.0, 0.232], ["Si", 0.6667, 0.3333, 0.232], ["Si", 0.8333, 0.6667, 0.232], ["Si", 0.8333, 0.1667, 0.232], ["C", 0.1667, 0.6667, 0.2465], ["C", 0.3333, 0.0, 0.2465], ["C", 0.1667, 0.1667, 0.2465], ["C", 0.3333, 0.5, 0.2465], ["C", 0.5, 0.8333, 0.2465], ["C", 0.5, 0.3333, 0.2465], ["C", 0.6667, 0.6667, 0.2465], ["C", 0.8333, 0.0, 0.2465], ["C", 0.6667, 0.1667, 0.2465], ["C", 0.8333, 0.5, 0.2465], ["C", 0.0, 0.8333, 0.2465], ["C", 0.0, 0.3333, 0.2465], ["H", 0.1667, 0.6667, 0.2712], ["H", 0.3333, 0.0, 0.2712], ["H", 0.1667, 0.1667, 0.2712], ["H", 0.3333, 0.5, 0.2712], ["H", 0.5, 0.8333, 0.2712], ["H", 0.5, 0.3333, 0.2712], ["H", 0.6667, 0.6667, 0.2712], ["H", 0.8333, 0.0, 0.2712], ["H", 0.6667, 0.1667, 0.2712], ["H", 0.8333, 0.5, 0.2712], ["H", 0.0, 0.8333, 0.2712], ["H", 0.0, 0.3333, 0.2712], ["Hf", 0.9922, 0.82, 0.7508], ["Hf", 0.1812, 0.938, 0.819], ["N", 0.7741, 0.8077, 0.9069], ["N", 0.6624, 0.3158, 0.9595], ["O", 0.7893, 0.0383, 0.7864], ["O", 0.6566, 0.8228, 0.6694], ["Hf", 0.3159, 0.3192, 0.8489], ["O", 0.6856, 0.2778, 0.8936], ["O", 0.9756, 0.106, 0.9052], ["O", 0.82, 0.1454, 0.9632], ["Ga", 0.1182, 0.4707, 0.9343], ["O", 0.8255, 0.6744, 0.6695], ["N", 0.5006, 0.4999, 0.674], ["Hf", 0.813, 0.4639, 0.749], ["O", 0.9277, 0.4432, 0.7862], ["O", 0.421, 0.021, 0.9121], ["O", 0.0459, 0.0018, 0.7885], ["O", 0.9479, 0.3446, 0.9121], ["O", 0.5041, 0.6921, 0.7183], ["Hf", 0.2292, 0.2161, 0.7695], ["Hf", 0.33, 0.5056, 0.7023], ["O", 0.1633, 0.0041, 0.726], ["Hf", 0.6013, 0.7396, 0.8757], ["Hf", 0.137, 0.154, 0.6976], ["Ga", 0.6921, 0.1734, 0.6922], ["O", 0.9985, 0.4957, 0.6681], ["O", 0.3238, 0.1031, 0.7885], ["Hf", 0.2914, 0.7571, 0.7633], ["O", 0.6549, 0.0063, 0.7192], ["N", 0.8279, 0.8427, 0.7316], ["O", 0.6461, 0.2907, 0.7828], ["O", 0.475, 0.2647, 0.8623], ["O", 0.1704, 0.8284, 0.6697], ["Hf", 0.501, 0.0918, 0.8688], ["O", 0.6905, 0.0281, 0.8987], ["O", 0.8404, 0.5517, 0.9087], ["O", 0.0313, 0.1643, 0.7357], ["O", 0.3315, 0.6732, 0.9652], ["Ga", 0.4335, 0.5435, 0.7888], ["O", 0.6699, 0.1397, 0.8403], ["O", 0.5585, 0.5095, 0.9126], ["O", 0.3205, 0.827, 0.7197], ["N", 0.3366, 0.1842, 0.9583], ["O", 0.6599, 0.5042, 0.727], ["Hf", 0.3594, 0.8149, 0.9329], ["Ga", 0.6826, 0.6648, 0.9396], ["O", 0.2414, 0.4734, 0.8541], ["Hf", 0.758, 0.6771, 0.8186], ["O", 0.198, 0.5524, 0.7269], ["Ga", 0.3834, 0.3933, 0.9373], ["Hf", 0.6587, 0.45, 0.8784], ["O", 0.5191, 0.5292, 0.9659], ["O", 0.1425, 0.6515, 0.8324], ["O", 0.2853, 0.5901, 0.7873], ["Hf", 0.0912, 0.4612, 0.8108], ["Hf", 0.7975, 0.9941, 0.9321], ["O", 0.1546, 0.8136, 0.7807], ["Hf", 0.5016, 0.3387, 0.7016], ["Ga", 0.5171, 0.85, 0.6937], ["N", 0.1654, 0.6608, 0.9105], ["Hf", 0.2696, 0.6703, 0.865], ["N", 0.5036, 0.0044, 0.6725], ["Ga", 0.8085, 0.3784, 0.9304], ["Ga", 0.9572, 0.0948, 0.8079], ["O", 0.6725, 0.8257, 0.9636], ["Hf", 0.6946, 0.6865, 0.7005], ["Hf", 0.0184, 0.7243, 0.9267], ["O", 0.4896, 0.987, 0.965], ["O", 0.4702, 0.1531, 0.7284], ["O", 0.9439, 0.1226, 0.8492], ["N", 0.602, 0.7065, 0.7941], ["O", 0.9798, 0.8123, 0.8403], ["O", 0.9993, 0.0088, 0.6689], ["O", 0.5656, 0.5574, 0.8542], ["N", 0.3645, 0.3621, 0.8034], ["N", 0.3246, 0.1663, 0.6732], ["Hf", 0.849, 0.2092, 0.8749], ["O", 0.4418, 0.7309, 0.9047], ["O", 0.3268, 0.6659, 0.67], ["Hf", 0.1512, 0.1153, 0.9275], ["O", 0.1716, 0.8271, 0.9617], ["O", 0.8464, 0.6623, 0.7805], ["N", 0.3253, 0.335, 0.7281], ["O", 0.6476, 0.3153, 0.6707], ["Hf", 0.822, 0.0208, 0.7406], ["Hf", 0.3271, 0.0003, 0.6979], ["N", 0.987, 0.6487, 0.7297], ["O", 0.1717, 0.103, 0.8471], ["O", 0.8345, 0.1689, 0.6693], ["O", 0.7544, 0.4907, 0.837], ["O", 0.8442, 0.6793, 0.9622], ["N", 0.7558, 0.8539, 0.8432], ["O", 0.3178, 0.9375, 0.8513], ["O", 0.9939, 0.0103, 0.9619], ["O", 0.9942, 0.5094, 0.9613], ["O", 0.7835, 0.3032, 0.7242], ["Ga", 0.4928, 0.1531, 0.9449], ["O", 0.9249, 0.3635, 0.8427], ["Hf", 0.945, 0.9431, 0.869], ["Hf", 0.6025, 0.8846, 0.809], ["Hf", 0.1186, 0.6432, 0.6978], ["N", 0.1917, 0.3579, 0.9555], ["O", 0.2841, 0.2859, 0.9012], ["O", 0.1752, 0.3381, 0.6711], ["O", 0.0911, 0.277, 0.795], ["Ga", 0.7672, 0.3378, 0.8162], ["Ga", 0.4921, 0.1129, 0.7706], ["N", 0.4694, 0.9285, 0.7816], ["O", 0.4744, 0.7986, 0.8482], ["O", 0.0827, 0.918, 0.9069]]}, "structure_after_r2scan": {"lattice_angstrom": [[9.228, 5.328, 0.0], [-9.228, 5.328, 0.0], [0.0, 0.0, 43.413]], "sites_fractional": [["Si", 0.9968, 0.4965, 0.6301], ["Si", 0.1659, 0.8321, 0.6304], ["Si", 0.9978, 0.9995, 0.6307], ["Si", 0.1666, 0.3339, 0.6315], ["Si", 0.3311, 0.6652, 0.6308], ["Si", 0.3314, 0.1666, 0.6323], ["Si", 0.5006, 0.4998, 0.6333], ["Si", 0.6657, 0.8316, 0.6307], ["Si", 0.5013, 0.0006, 0.6319], ["Si", 0.6633, 0.3302, 0.6314], ["Si", 0.8316, 0.6669, 0.6314], ["Si", 0.8336, 0.1662, 0.6313], ["C", 0.1651, 0.6654, 0.6164], ["C", 0.3331, 0.0002, 0.6173], ["C", 0.1659, 0.1671, 0.617], ["C", 0.3337, 0.4998, 0.6175], ["C", 0.4985, 0.8325, 0.6171], ["C", 0.4983, 0.3329, 0.6175], ["C", 0.665, 0.6653, 0.6167], ["C", 0.8315, 0.9985, 0.6166], ["C", 0.6666, 0.1664, 0.6167], ["C", 0.8303, 0.4985, 0.6173], ["C", 0.9997, 0.8329, 0.617], ["C", 0.0005, 0.3321, 0.6166], ["Si", 0.1665, 0.6665, 0.5731], ["Si", 0.3335, 0.0004, 0.5736], ["Si", 0.1668, 0.167, 0.5735], ["Si", 0.3336, 0.4998, 0.5737], ["Si", 0.4997, 0.8333, 0.5735], ["Si", 0.4995, 0.3333, 0.5738], ["Si", 0.6659, 0.6659, 0.5735], ["Si", 0.8329, 0.9996, 0.5733], ["Si", 0.6665, 0.1665, 0.5734], ["Si", 0.8322, 0.4995, 0.5736], ["Si", 0.9999, 0.8332, 0.5734], ["Si", 0.0003, 0.3328, 0.5733], ["C", 0.1667, 0.5, 0.5589], ["C", 0.3333, 0.8333, 0.5589], ["C", 0.1667, 1.0, 0.5589], ["C", 0.3333, 0.3333, 0.5589], ["C", 0.5, 0.6667, 0.5589], ["C", 0.5, 0.1667, 0.5589], ["C", 0.6667, 0.5, 0.5589], ["C", 0.8333, 0.8333, 0.5589], ["C", 0.6667, 1.0, 0.5589], ["C", 0.8333, 0.3333, 0.5589], ["C", 0.0, 0.6667, 0.5589], ["C", 0.0, 0.1667, 0.5589], ["Si", 0.1667, 0.5, 0.5152], ["Si", 0.3333, 0.8333, 0.5152], ["Si", 0.1667, 1.0, 0.5152], ["Si", 0.3333, 0.3333, 0.5152], ["Si", 0.5, 0.6667, 0.5152], ["Si", 0.5, 0.1667, 0.5152], ["Si", 0.6667, 0.5, 0.5152], ["Si", 0.8333, 0.8333, 0.5152], ["Si", 0.6667, 1.0, 0.5152], ["Si", 0.8333, 0.3333, 0.5152], ["Si", 0.0, 0.6667, 0.5152], ["Si", 0.0, 0.1667, 0.5152], ["C", 0.1667, 0.6667, 0.5007], ["C", 0.3333, 0.0, 0.5007], ["C", 0.1667, 0.1667, 0.5007], ["C", 0.3333, 0.5, 0.5007], ["C", 0.5, 0.8333, 0.5007], ["C", 0.5, 0.3333, 0.5007], ["C", 0.6667, 0.6667, 0.5007], ["C", 0.8333, 0.0, 0.5007], ["C", 0.6667, 0.1667, 0.5007], ["C", 0.8333, 0.5, 0.5007], ["C", 0.0, 0.8333, 0.5007], ["C", 0.0, 0.3333, 0.5007], ["Si", 0.1667, 0.6667, 0.4572], ["Si", 0.3333, 0.0, 0.4572], ["Si", 0.1667, 0.1667, 0.4572], ["Si", 0.3333, 0.5, 0.4572], ["Si", 0.5, 0.8333, 0.4572], ["Si", 0.5, 0.3333, 0.4572], ["Si", 0.6667, 0.6667, 0.4572], ["Si", 0.8333, 0.0, 0.4572], ["Si", 0.6667, 0.1667, 0.4572], ["Si", 0.8333, 0.5, 0.4572], ["Si", 0.0, 0.8333, 0.4572], ["Si", 0.0, 0.3333, 0.4572], ["C", 1.0, 0.5, 0.4429], ["C", 0.1667, 0.8333, 0.4429], ["C", 0.0, 0.0, 0.4429], ["C", 0.1667, 0.3333, 0.4429], ["C", 0.3333, 0.6667, 0.4429], ["C", 0.3333, 0.1667, 0.4429], ["C", 0.5, 0.5, 0.4429], ["C", 0.6667, 0.8333, 0.4429], ["C", 0.5, 1.0, 0.4429], ["C", 0.6667, 0.3333, 0.4429], ["C", 0.8333, 0.6667, 0.4429], ["C", 0.8333, 0.1667, 0.4429], ["Si", 1.0, 0.5, 0.3993], ["Si", 0.1667, 0.8333, 0.3993], ["Si", 0.0, 0.0, 0.3993], ["Si", 0.1667, 0.3333, 0.3993], ["Si", 0.3333, 0.6667, 0.3993], ["Si", 0.3333, 0.1667, 0.3993], ["Si", 0.5, 0.5, 0.3993], ["Si", 0.6667, 0.8333, 0.3993], ["Si", 0.5, 1.0, 0.3993], ["Si", 0.6667, 0.3333, 0.3993], ["Si", 0.8333, 0.6667, 0.3993], ["Si", 0.8333, 0.1667, 0.3993], ["C", 0.1667, 0.6667, 0.3847], ["C", 0.3333, 0.0, 0.3847], ["C", 0.1667, 0.1667, 0.3847], ["C", 0.3333, 0.5, 0.3847], ["C", 0.5, 0.8333, 0.3847], ["C", 0.5, 0.3333, 0.3847], ["C", 0.6667, 0.6667, 0.3847], ["C", 0.8333, 0.0, 0.3847], ["C", 0.6667, 0.1667, 0.3847], ["C", 0.8333, 0.5, 0.3847], ["C", 0.0, 0.8333, 0.3847], ["C", 0.0, 0.3333, 0.3847], ["H", 0.1667, 0.6667, 0.3601], ["H", 0.3333, 0.0, 0.3601], ["H", 0.1667, 0.1667, 0.3601], ["H", 0.3333, 0.5, 0.3601], ["H", 0.5, 0.8333, 0.3601], ["H", 0.5, 0.3333, 0.3601], ["H", 0.6667, 0.6667, 0.3601], ["H", 0.8333, 0.0, 0.3601], ["H", 0.6667, 0.1667, 0.3601], ["H", 0.8333, 0.5, 0.3601], ["H", 0.0, 0.8333, 0.3601], ["H", 0.0, 0.3333, 0.3601], ["Si", 0.9979, 0.5004, 0.9994], ["Si", 0.1683, 0.8331, 0.9997], ["Si", 0.9997, 0.002, 0.9998], ["Si", 0.1707, 0.3398, 0.996], ["Si", 0.3345, 0.6665, 0.0019], ["Si", 0.3321, 0.1706, 0.9987], ["Si", 0.5034, 0.5031, 0.0024], ["Si", 0.6669, 0.8312, 0.0016], ["Si", 0.5002, 0.9973, 0.0023], ["Si", 0.6663, 0.3304, 0.998], ["Si", 0.8355, 0.6676, 0.0005], ["Si", 0.8316, 0.164, 0.9999], ["C", 0.1654, 0.6658, 0.0145], ["C", 0.3328, 0.0018, 0.0139], ["C", 0.1663, 0.1704, 0.0129], ["C", 0.334, 0.4998, 0.0148], ["C", 0.5013, 0.8324, 0.0157], ["C", 0.501, 0.3332, 0.014], ["C", 0.6705, 0.6677, 0.0156], ["C", 0.8336, 0.9991, 0.0149], ["C", 0.6668, 0.1662, 0.0147], ["C", 0.832, 0.4989, 0.0135], ["C", 0.0022, 0.8351, 0.0137], ["C", 0.0012, 0.3345, 0.0124], ["Si", 0.1659, 0.6662, 0.058], ["Si", 0.3327, 0.0006, 0.0578], ["Si", 0.1667, 0.168, 0.0572], ["Si", 0.3325, 0.499, 0.0581], ["Si", 0.5005, 0.8332, 0.0587], ["Si", 0.5002, 0.3326, 0.0577], ["Si", 0.6677, 0.6669, 0.0586], ["Si", 0.8334, 0.9999, 0.0581], ["Si", 0.6668, 0.1669, 0.058], ["Si", 0.8326, 0.4991, 0.0576], ["Si", 0.0005, 0.8338, 0.0577], ["Si", 0.0008, 0.3336, 0.057], ["C", 0.1667, 0.5, 0.0724], ["C", 0.3333, 0.8333, 0.0724], ["C", 0.1667, 1.0, 0.0724], ["C", 0.3333, 0.3333, 0.0724], ["C", 0.5, 0.6667, 0.0724], ["C", 0.5, 0.1667, 0.0724], ["C", 0.6667, 0.5, 0.0724], ["C", 0.8333, 0.8333, 0.0724], ["C", 0.6667, 1.0, 0.0724], ["C", 0.8333, 0.3333, 0.0724], ["C", 0.0, 0.6667, 0.0724], ["C", 0.0, 0.1667, 0.0724], ["Si", 0.1667, 0.5, 0.116], ["Si", 0.3333, 0.8333, 0.116], ["Si", 0.1667, 1.0, 0.116], ["Si", 0.3333, 0.3333, 0.116], ["Si", 0.5, 0.6667, 0.116], ["Si", 0.5, 0.1667, 0.116], ["Si", 0.6667, 0.5, 0.116], ["Si", 0.8333, 0.8333, 0.116], ["Si", 0.6667, 1.0, 0.116], ["Si", 0.8333, 0.3333, 0.116], ["Si", 0.0, 0.6667, 0.116], ["Si", 0.0, 0.1667, 0.116], ["C", 0.1667, 0.6667, 0.1305], ["C", 0.3333, 0.0, 0.1305], ["C", 0.1667, 0.1667, 0.1305], ["C", 0.3333, 0.5, 0.1305], ["C", 0.5, 0.8333, 0.1305], ["C", 0.5, 0.3333, 0.1305], ["C", 0.6667, 0.6667, 0.1305], ["C", 0.8333, 0.0, 0.1305], ["C", 0.6667, 0.1667, 0.1305], ["C", 0.8333, 0.5, 0.1305], ["C", 0.0, 0.8333, 0.1305], ["C", 0.0, 0.3333, 0.1305], ["Si", 0.1667, 0.6667, 0.174], ["Si", 0.3333, 0.0, 0.174], ["Si", 0.1667, 0.1667, 0.174], ["Si", 0.3333, 0.5, 0.174], ["Si", 0.5, 0.8333, 0.174], ["Si", 0.5, 0.3333, 0.174], ["Si", 0.6667, 0.6667, 0.174], ["Si", 0.8333, 0.0, 0.174], ["Si", 0.6667, 0.1667, 0.174], ["Si", 0.8333, 0.5, 0.174], ["Si", 0.0, 0.8333, 0.174], ["Si", 0.0, 0.3333, 0.174], ["C", 1.0, 0.5, 0.1884], ["C", 0.1667, 0.8333, 0.1884], ["C", 0.0, 0.0, 0.1884], ["C", 0.1667, 0.3333, 0.1884], ["C", 0.3333, 0.6667, 0.1884], ["C", 0.3333, 0.1667, 0.1884], ["C", 0.5, 0.5, 0.1884], ["C", 0.6667, 0.8333, 0.1884], ["C", 0.5, 1.0, 0.1884], ["C", 0.6667, 0.3333, 0.1884], ["C", 0.8333, 0.6667, 0.1884], ["C", 0.8333, 0.1667, 0.1884], ["Si", 1.0, 0.5, 0.232], ["Si", 0.1667, 0.8333, 0.232], ["Si", 0.0, 0.0, 0.232], ["Si", 0.1667, 0.3333, 0.232], ["Si", 0.3333, 0.6667, 0.232], ["Si", 0.3333, 0.1667, 0.232], ["Si", 0.5, 0.5, 0.232], ["Si", 0.6667, 0.8333, 0.232], ["Si", 0.5, 1.0, 0.232], ["Si", 0.6667, 0.3333, 0.232], ["Si", 0.8333, 0.6667, 0.232], ["Si", 0.8333, 0.1667, 0.232], ["C", 0.1667, 0.6667, 0.2465], ["C", 0.3333, 0.0, 0.2465], ["C", 0.1667, 0.1667, 0.2465], ["C", 0.3333, 0.5, 0.2465], ["C", 0.5, 0.8333, 0.2465], ["C", 0.5, 0.3333, 0.2465], ["C", 0.6667, 0.6667, 0.2465], ["C", 0.8333, 0.0, 0.2465], ["C", 0.6667, 0.1667, 0.2465], ["C", 0.8333, 0.5, 0.2465], ["C", 0.0, 0.8333, 0.2465], ["C", 0.0, 0.3333, 0.2465], ["H", 0.1667, 0.6667, 0.2712], ["H", 0.3333, 0.0, 0.2712], ["H", 0.1667, 0.1667, 0.2712], ["H", 0.3333, 0.5, 0.2712], ["H", 0.5, 0.8333, 0.2712], ["H", 0.5, 0.3333, 0.2712], ["H", 0.6667, 0.6667, 0.2712], ["H", 0.8333, 0.0, 0.2712], ["H", 0.6667, 0.1667, 0.2712], ["H", 0.8333, 0.5, 0.2712], ["H", 0.0, 0.8333, 0.2712], ["H", 0.0, 0.3333, 0.2712], ["Hf", 0.9949, 0.8222, 0.7504], ["Hf", 0.1816, 0.9365, 0.8183], ["N", 0.7677, 0.7969, 0.9069], ["N", 0.6577, 0.313, 0.9581], ["O", 0.7911, 0.0305, 0.7879], ["O", 0.6573, 0.822, 0.6688], ["Hf", 0.318, 0.3173, 0.8475], ["O", 0.6808, 0.2679, 0.8911], ["O", 0.9759, 0.092, 0.9051], ["O", 0.8231, 0.1472, 0.9627], ["Ga", 0.1105, 0.4611, 0.9336], ["O", 0.8259, 0.6753, 0.6687], ["N", 0.5022, 0.4983, 0.6735], ["Hf", 0.8202, 0.4721, 0.747], ["O", 0.9401, 0.4522, 0.7839], ["O", 0.4085, 0.0177, 0.912], ["O", 0.0479, 0.9986, 0.7868], ["O", 0.9434, 0.3365, 0.91], ["O", 0.5061, 0.6923, 0.7174], ["Hf", 0.2326, 0.2152, 0.7686], ["Hf", 0.3317, 0.5046, 0.7019], ["O", 0.1659, 0.0031, 0.7252], ["Hf", 0.5861, 0.7166, 0.8765], ["Hf", 0.137, 0.1526, 0.6971], ["Ga", 0.6946, 0.1725, 0.6918], ["O", 0.9994, 0.4971, 0.6674], ["O", 0.3261, 0.1004, 0.787], ["Hf", 0.2912, 0.7533, 0.7627], ["O", 0.6624, 0.0086, 0.719], ["N", 0.8327, 0.8458, 0.7306], ["O", 0.6505, 0.2901, 0.782], ["O", 0.4755, 0.2569, 0.8593], ["O", 0.1744, 0.8286, 0.669], ["Hf", 0.4923, 0.0809, 0.8688], ["O", 0.6917, 0.0266, 0.9021], ["O", 0.8327, 0.5393, 0.9078], ["O", 0.0311, 0.1633, 0.735], ["O", 0.3356, 0.673, 0.9647], ["Ga", 0.4348, 0.5473, 0.7902], ["O", 0.6468, 0.0774, 0.8437], ["O", 0.5489, 0.5085, 0.9101], ["O", 0.3235, 0.8265, 0.7193], ["N", 0.3334, 0.181, 0.9582], ["O", 0.6633, 0.5056, 0.7257], ["Hf", 0.3529, 0.8113, 0.9331], ["Ga", 0.6775, 0.6567, 0.9393], ["O", 0.2277, 0.4608, 0.8534], ["Hf", 0.7521, 0.6753, 0.817], ["O", 0.1998, 0.552, 0.7263], ["Ga", 0.3741, 0.3827, 0.9372], ["Hf", 0.6522, 0.4401, 0.8773], ["O", 0.5167, 0.5203, 0.9648], ["O", 0.122, 0.6318, 0.8338], ["O", 0.2796, 0.5852, 0.7873], ["Hf", 0.091, 0.4521, 0.8111], ["Hf", 0.8003, 0.9893, 0.9335], ["O", 0.1572, 0.8107, 0.7805], ["Hf", 0.5067, 0.3386, 0.701], ["Ga", 0.522, 0.8526, 0.6939], ["N", 0.1583, 0.6503, 0.9108], ["Hf", 0.2588, 0.6624, 0.8649], ["N", 0.5068, 0.0034, 0.672], ["Ga", 0.8017, 0.3638, 0.9291], ["Ga", 0.9627, 0.0902, 0.8081], ["O", 0.6693, 0.8203, 0.9636], ["Hf", 0.6976, 0.688, 0.7], ["Hf", 0.0092, 0.7081, 0.9273], ["O", 0.4888, 0.9856, 0.9644], ["O", 0.4758, 0.1519, 0.7276], ["O", 0.9391, 0.1061, 0.8492], ["N", 0.6053, 0.7112, 0.7923], ["O", 0.9758, 0.8142, 0.8375], ["O", 0.0011, 0.0093, 0.6681], ["O", 0.5527, 0.5395, 0.8524], ["N", 0.3659, 0.362, 0.8023], ["N", 0.3264, 0.1644, 0.6726], ["Hf", 0.8372, 0.1892, 0.8738], ["O", 0.4372, 0.7374, 0.9034], ["O", 0.3251, 0.6622, 0.6693], ["Hf", 0.1491, 0.0964, 0.9263], ["O", 0.1685, 0.8249, 0.9612], ["O", 0.8455, 0.6587, 0.7791], ["N", 0.3261, 0.3315, 0.7269], ["O", 0.6474, 0.3136, 0.6696], ["Hf", 0.8239, 0.0196, 0.742], ["Hf", 0.3285, 0.9992, 0.6975], ["N", 0.9897, 0.6542, 0.7276], ["O", 0.1798, 0.1042, 0.844], ["O", 0.8355, 0.1693, 0.6684], ["O", 0.7555, 0.4941, 0.8366], ["O", 0.8396, 0.6718, 0.9619], ["N", 0.742, 0.8366, 0.845], ["O", 0.3129, 0.9195, 0.8505], ["O", 0.9943, 0.0047, 0.9616], ["O", 0.9897, 0.5045, 0.9606], ["O", 0.787, 0.3106, 0.7221], ["Ga", 0.4872, 0.1482, 0.945], ["O", 0.8997, 0.3315, 0.8385], ["Hf", 0.9303, 0.9239, 0.8696], ["Hf", 0.5992, 0.8868, 0.8112], ["Hf", 0.1223, 0.6431, 0.6967], ["N", 0.1888, 0.356, 0.955], ["O", 0.282, 0.2707, 0.901], ["O", 0.1773, 0.3371, 0.6704], ["O", 0.0916, 0.2716, 0.7945], ["Ga", 0.7829, 0.3649, 0.8124], ["Ga", 0.4952, 0.1107, 0.7699], ["N", 0.4714, 0.9254, 0.7807], ["O", 0.4568, 0.7596, 0.8454], ["O", 0.0751, 0.899, 0.9056]]}, "definitions": "The barrier for holes is the channel's valence edge less the insulator's, and that for electrons is the insulator's conduction edge less the channel's. By our own rule, the glass's valence edge passes over one filled level for every 20 anions, which in oxides usually puts it 0.2 to 0.7 eV under the highest, and with nitrogen can put it further. Its conduction edge passes over up to as many empty levels that are spread over fewer than ten atoms.", "run_times": ["r²SCAN and HSE06 on the channel's crystal (8 atoms): 8 s on 16 vCPUs (Intel Xeon).", "melt, quench and vibrations of the glass with PET-MAD, 6 runs (107 atoms): 1,908 to 2,082 s each on 4 vCPUs (AMD EPYC).", "r²SCAN relaxation of the glass in the DFT code, 6 runs (107 atoms): 168 to 627 s each on 16 vCPUs (AMD EPYC, Intel Xeon).", "levels of the glass in the DFT code, once with HSE06 and twice with dielectric-dependent PBE0, 6 runs (107 atoms): 485 to 1,202 s each on 16 vCPUs (AMD EPYC, Intel Xeon).", "melt and quench of the insulator on the channel with PET-MAD, 10 runs (278 atoms): 1,210 to 4,407 s each on 16 vCPUs (AMD EPYC).", "r²SCAN relaxation of the stack in the DFT code, 10 runs (374 atoms): 203 to 678 s each on 16 vCPUs (AMD EPYC, Intel Xeon)."]}